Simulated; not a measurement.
{"formula": "Ge3(PO4)F3", "space_group": "R3", "property": "Raman spectrum", "method": {"name": "harmonic modes at Γ, from force constants, Born charges and Raman tensors by perturbation theory in r²SCAN, with Placzek's formula for a powder's areas at 532 nm and 300 K, off resonance", "program": "The DFT code, with our own scripts for the modes, their symmetries and their areas", "known_error": "In our tests on 40 insulators, half of 110 measured Raman lines were met within 1.4%, and nine in ten within 7%; none of those crystals had an imaginary mode at Γ."}, "notes": ["Strongest means of largest area. Widths aren't calculated, and a narrow line may stand taller.", "A mode whose frequency is imaginary or zero has no Raman strength.", "Only a few kinds of bond are examined in naming a mode's motion, so it may also stretch others.", "An imaginary frequency means that in r²SCAN the crystal would distort along that vibration.", "A negative frequency is an imaginary one.", "Stability away from Γ wasn't calculated.", "The remaining notes are on the crystal's structure and ground state.", "The gap in r²SCAN is typically 20 to 30% too narrow, by our tests."], "caution": "The crystal's structure or ground state is in some doubt; see the notes after the results.", "structure": {"cell": {"a": 11.607, "c": 4.557}, "sites": [["Ge", "9b", 0.1005, 0.5391, 0], ["P", "3a", 0, 0, 0.8659], ["O", "3a", 0, 0, 0.529], ["O", "9b", 0.0938, 0.9507, 0.9725], ["F", "9b", 0.1299, 0.3965, 0.0701]], "relaxed_in": "r²SCAN", "starting_structure": "a calculated one from the Open Quantum Materials Database"}, "values": {"lines_allowed_by_symmetry": 20, "strongest_line_cm-1": null, "strongest_line_percent_of_area": null, "strongest_line_efficiency_1e-9_per_cm_per_sr": null, "total_efficiency_1e-9_per_cm_per_sr": null, "lines": [{"frequency_cm-1": -50, "symmetry": "E", "area_percent_of_strongest": null, "kinetic_energy_and_motion": "Ge 66%, O 24%"}, {"frequency_cm-1": 64, "symmetry": "A", "area_percent_of_strongest": null, "kinetic_energy_and_motion": "O 74%, F 16%; turns PO₄ groups"}, {"frequency_cm-1": 91, "symmetry": "E", "area_percent_of_strongest": null, "kinetic_energy_and_motion": "F 61%, Ge 26%"}, {"frequency_cm-1": 106, "symmetry": "A", "area_percent_of_strongest": null, "kinetic_energy_and_motion": "Ge 79%, F 17%"}, {"frequency_cm-1": 117, "symmetry": "A", "area_percent_of_strongest": null, "kinetic_energy_and_motion": "Ge 58%, F 36%"}, {"frequency_cm-1": 137, "symmetry": "E", "area_percent_of_strongest": null, "kinetic_energy_and_motion": "Ge 59%, F 20%, O 19%"}, {"frequency_cm-1": 184, "symmetry": "E", "area_percent_of_strongest": null, "kinetic_energy_and_motion": "F 62%, O 23%"}, {"frequency_cm-1": 232, "symmetry": "A", "area_percent_of_strongest": null, "kinetic_energy_and_motion": "F 91%"}, {"frequency_cm-1": 245, "symmetry": "A", "area_percent_of_strongest": null, "kinetic_energy_and_motion": "F 51%, O 29%, Ge 16%"}, {"frequency_cm-1": 248, "symmetry": "E", "area_percent_of_strongest": null, "kinetic_energy_and_motion": "F 51%, Ge 25%, O 18%"}, {"frequency_cm-1": 292, "symmetry": "E", "area_percent_of_strongest": null, "kinetic_energy_and_motion": "O 61%, Ge 29%"}, {"frequency_cm-1": 339, "symmetry": "A", "area_percent_of_strongest": null, "kinetic_energy_and_motion": "Ge 39%, O 35%"}, {"frequency_cm-1": 400, "symmetry": "A", "area_percent_of_strongest": null, "kinetic_energy_and_motion": "F 59%, Ge 30%; stretches Ge–F"}, {"frequency_cm-1": 403, "symmetry": "E", "area_percent_of_strongest": null, "kinetic_energy_and_motion": "O 83%; bends PO₄ groups"}, {"frequency_cm-1": 466, "symmetry": "E", "area_percent_of_strongest": null, "kinetic_energy_and_motion": "F 62%, O 19%, Ge 18%; stretches Ge–F"}, {"frequency_cm-1": 541, "symmetry": "A", "area_percent_of_strongest": null, "kinetic_energy_and_motion": "O 74%, P 25%; bends PO₄ groups"}, {"frequency_cm-1": 597, "symmetry": "E", "area_percent_of_strongest": null, "kinetic_energy_and_motion": "O 65%, P 30%; bends PO₄ groups"}, {"frequency_cm-1": 987, "symmetry": "A", "area_percent_of_strongest": null, "kinetic_energy_and_motion": "O 94%; stretches P–O"}, {"frequency_cm-1": 1009, "symmetry": "A", "area_percent_of_strongest": null, "kinetic_energy_and_motion": "O 63%, P 37%; stretches P–O antisymmetrically"}, {"frequency_cm-1": 1033, "symmetry": "E", "area_percent_of_strongest": null, "kinetic_energy_and_motion": "O 61%, P 38%; stretches P–O antisymmetrically"}], "optical_modes_by_where_symmetry_allows_them": {"Raman and infrared": "10A + 10E"}, "mean_electronic_permittivity": 3.02}, "ground_state": {"method": "r²SCAN", "program": "dft", "energy_above_hull_meV_per_atom": 24, "magnetic_order": "none"}, "notes_on_the_results": {"notes": ["By the unsettled areas, the line of largest area above 50 cm⁻¹, at 400 cm⁻¹ and of symmetry A, has an efficiency of 85.6 × 10⁻⁹ per cm and steradian, and 27% of the area of all the transverse lines above 50 cm⁻¹. Together, they have 318 × 10⁻⁹ per cm and steradian.", "No strongest line or area counts as a value, since the structure is unstable as calculated.", "In the vibration at 400 cm⁻¹, with the largest move of an atom taken as 0.1 Å, the first-order changes of length include −0.07 to +0.13 Å for Ge–F (1.88 to 2.14 Å long, and changing most at 1.88) and +0.04 Å for Ge–O (1.88 Å long).", "Polar modes are given at their transverse frequencies, with only the Raman area that is scattered within about 15 cm⁻¹ of those. Their longitudinal and oblique waves scatter at other frequencies, up to 1094 cm⁻¹, and are left out of the lines, the total and the shares.", "The remaining notes are on the crystal's structure and ground state.", "The crystal's relaxation moved far from the starting structure."]}, "run_times": {"this_property": ["r²SCAN DFPT Γ-point phonons, permittivity and Born charges with their ground state (11 atoms, 54 k-points, further k-points of its own for the field's response): 21 s on 16 vCPUs (AMD EPYC).", "r²SCAN DFPT Raman tensors and χ⁽²⁾ with their ground state (11 atoms, 20 k-points, 40-point k-mesh for the density and further k-points of its own for the field's response): 40 s on 16 vCPUs (Intel Xeon).", "Together these used 16 vCPU-minutes."]}}